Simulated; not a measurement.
{"formula": "Ta5B2As", "space_group": "I4/mcm", "property": "optical response and colour of a metal", "method": {"name": "r²SCAN", "program": "dft", "known_error": "In our tests on 21 metals, its reflectance near 633 nm missed the measured one by 4 percentage points in the median, but by 19 to 28 in copper, TiN and AuAl₂, and in an earlier test by 38 in VN."}, "notes": ["The spectrum is that of independent particles, without local fields or spin–orbit coupling. The free electrons' damping isn't calculated, but taken as 0.1 eV. The transitions between bands are smeared by 0.1 eV, and their lifetimes, which would smooth peaks and dips, are left out.", "A reflectance is a flat surface's at normal incidence, and the colour is that of its mirror reflection in daylight. They and ε are means over polarisations. The film is free-standing and has that mean ε, and the sunlight is AM1.5G. The sphere is far smaller than the wavelength, and a value for a range is a mean over photon energy.", "The lowest plasmon is taken as the first energy at which ε₁ rises through zero with an ε₂ under 2, or under 5 if that zero is sharp. The strongest peak of energy loss can lie far higher. Over 8 eV ε₁ often grazes zero, so the plasmon can be many eV wide, and another zero could have counted. Its energy hasn't been tested against measurement."], "values": {"unscreened_plasma_energy_of_free_electrons_eV": 3.42, "polarisation_of_plasmon_and_onset": "none, as they are those of the mean ε", "lowest_plasmon_eV": 22.61, "interband_onset_eV": null, "reflectance_percent": {"450 nm": 48, "550 nm": 51, "633 nm": 53, "650 nm": 53}, "permittivity_at_633_nm": {"ε1": 3.3, "ε2": 22}, "interband_ε2": {"0.5 eV": 58, "0.75 eV": 51, "1 eV": 38, "1.25 eV": 33, "1.5 eV": 27, "2 eV": 22, "3 eV": 16, "5 eV": 12}, "colour_CIELAB": {"L*": 77, "a*": 1, "b*": 3, "C*": 3}, "sunlight_absorbed_by_an_opaque_piece_percent": 44, "daylight_through_a_10_nm_film_percent": 23, "width_of_hyperbolic_range_eV": 0.0, "absorption_of_a_small_sphere_in_water_um2_per_um3": {"400 to 700 nm": 13, "700 to 1350 nm": 4.7}, "mean_interband_ε2_from_800_to_2500_nm": 41}, "structure": {"cell": {"a": 6.234, "c": 11.576}, "sites": [["Ta", "4c", 0, 0, 0], ["Ta", "16l", 0.1649, 0.6649, 0.1386], ["B", "8h", 0.38, 0.88, 0], ["As", "4a", 0, 0, 0.25]], "relaxed_in": "r²SCAN", "starting_structure": "a calculated one, made by putting other elements into a structure from the Materials Project or the Crystallography Open Database and relaxing it with the learned potential PET-OMat"}, "ground_state": {"method": "r²SCAN", "program": "dft", "energy_above_hull_meV_per_atom": 0, "magnetic_order": "none"}, "notes_on_the_results": {"notes": ["The free electrons' plasma energy is 3.42 eV (3.4 across c and 3.5 along c). The mean ε₁ first rises through zero at 0.92 eV, but with an ε₂ of 42 that is too damped to count as a plasmon. The lowest zero that is sharp, or has little loss, is the plasmon at 22.61 eV.", "The mean ε₂ of the transitions between bands is already over 1 at 0.3 eV, the lowest energy that is looked at, so no onset is given. A clear window, in which it stays under 1 just above the plasmon, is looked for only where the plasmon lies under 5 eV.", "At 633 nm, depending on the polarisation, it reflects 54% across c and 51% along c, a contrast of 2 points by the unrounded values.", "The absorption of a small sphere of it in water has no strong, clear peak between 0.5 and 5 eV, but rises to 35 μm² per μm³ by 5 eV. The sphere's plasmon needs ε₁ near −3.5 and a small ε₂.", "From 7.29 eV to 7.88 eV, ε₁ is negative for one polarisation and positive for another, and that is the widest of several such stretches. But to count as hyperbolic it has to be larger in size than ε₂ in both, and no such range is 0.05 eV wide. Within that stretch it comes nearest at 7.64 eV, where ε is 0.79 + 9.5i across c and −1.5 + 11i along c."]}, "run_times": {"this_property": ["r²SCAN single point with independent-particle optics (16 atoms, 245 k-points, 208 bands, k·p interpolation between the k-points): 2.1 min on 4 vCPUs (AMD EPYC)."]}}